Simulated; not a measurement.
{"formula": "Hf2ON2", "space_group": "P1", "property": "point defect", "of": {"defect": "N on O's site", "site": ["O", "1a", 0.2375, 0.7772, 0.7392]}, "method": {"name": "r²SCAN supercell at one k-point, searched from several starting structures in PBEsol, relaxed in VASP, given its energies by single points in our DFT code, corrected for its size, and set against HSE06's band edges", "program": "VASP 6.6.1 for the supercells' structures, with our DFT code for their energies, our DFT code for the band edges and the permittivity, and pydefect 0.10.1 for the correction", "known_error": "This sort of defect wasn't checked systematically, but donors' levels deeper than 0.1 eV were 0.4 eV from measured ones on average, and anion vacancies' 0.6 eV, and localised holes were up to 0.8 eV too deep; formation energies were 0.5 eV off for Schottky and Frenkel pairs, nearly all in halides, and a like calculation of neutral oxygen vacancies was 0.8 eV off. All those tests but the oxygen vacancies' had VASP's energies for the supercells, and not our DFT code's. The cells weren't relaxed again in our DFT code, which would usually change the energies only slightly."}, "notes": ["The remaining notes are on the crystal's structure and ground state.", "The gap in r²SCAN is typically 20 to 30% too narrow, by our tests."], "caution": "Some of these results are doubtful; see the notes after them.", "structure": {"cell": {"a": 8.684, "b": 8.703, "c": 8.708, "alpha": 109.33, "beta": 109.51, "gamma": 109.39}, "sites": [["Hf", "1a", 0, 0, 0], ["Hf", "1a", 0.0101, 0.5, 0.5016], ["Hf", "1a", 0.036, 0.2511, 0.7815], ["Hf", "1a", 0.2265, 0.4716, 0.2614], ["Hf", "1a", 0.2621, 0.2144, 0.4668], ["Hf", "1a", 0.2725, 0.7152, 0.9689], ["Hf", "1a", 0.3003, 0.0375, 0.7523], ["Hf", "1a", 0.4831, 0.7432, 0.7117], ["Hf", "1a", 0.5101, 0.001, 0.4894], ["Hf", "1a", 0.5303, 0.5073, 0.0077], ["Hf", "1a", 0.5488, 0.2533, 0.2856], ["Hf", "1a", 0.7275, 0.9585, 0.2493], ["Hf", "1a", 0.7551, 0.7825, 0.5299], ["Hf", "1a", 0.7696, 0.2968, 0.0369], ["Hf", "1a", 0.7929, 0.5306, 0.7409], ["Hf", "1a", 0.9803, 0.7546, 0.2206], ["O", "1a", 0.0552, 0.9895, 0.766], ["O", "1a", 0.0639, 0.7807, 0.0134], ["O", "1a", 0.2375, 0.7772, 0.7392], ["O", "1a", 0.2675, 0.2704, 0.7287], ["O", "1a", 0.2849, 0.238, 0.2262], ["O", "1a", 0.2885, 0.5127, 0.0482], ["O", "1a", 0.5558, 0.0291, 0.7769], ["O", "1a", 0.7884, 0.2304, 0.2672], ["N", "1a", 0.0089, 0.4627, 0.7349], ["N", "1a", 0.024, 0.5448, 0.2754], ["N", "1a", 0.2409, 0.9575, 0.475], ["N", "1a", 0.2532, 0.4657, 0.5156], ["N", "1a", 0.4645, 0.9669, 0.2257], ["N", "1a", 0.4765, 0.727, 0.45], ["N", "1a", 0.5003, 0.2602, 0.0321], ["N", "1a", 0.5177, 0.7343, 0.9622], ["N", "1a", 0.5436, 0.2743, 0.5446], ["N", "1a", 0.7433, 0.4907, 0.9544], ["N", "1a", 0.7447, 0.7663, 0.7746], ["N", "1a", 0.7518, 0.7271, 0.2706], ["N", "1a", 0.7752, 0.5336, 0.4843], ["N", "1a", 0.7886, 0.047, 0.5361], ["N", "1a", 0.9653, 0.2254, 0.984], ["N", "1a", 0.9786, 0.0157, 0.2351]], "relaxed_in": "r²SCAN", "starting_structure": "a calculated one from the Materials Project"}, "values": {"host_band_gap_eV": 3.16, "stable_charges": [0, -1], "further_charges_may_be_stable": true, "transition_levels": [{"charges": "0/-1", "above_valence_band_eV": 0.4, "below_conduction_band_eV": 2.76, "kind": "hole localised at the defect"}], "formation_energy_with_fermi_level_at_valence_band_top_eV": {"0": 1.41, "-1": 1.81}, "formation_energy_with_fermi_level_in_mid_gap_eV": 0.23, "growth_for_these_energies": {"favours_the_defect": "most", "chemical_potentials_from_elements_at_0_K_eV": {"N": -1.03, "O": -4.28}, "in_equilibrium_with": ["N₂ gas at 1000 K and 1 bar", "solid Hf₃N₄ from the Materials Project", "solid Hf₃O₃N₂ from our own calculations"]}, "opposite_growth": {"chemical_potentials_from_elements_at_0_K_eV": {"N": -1.5, "O": -4.59}, "in_equilibrium_with": ["solid Hf₃N₄ from the Materials Project", "solid Hf₃O₃N₂ from our own calculations", "solid Hf₇N₈ from OQMD"], "adds_to_formation_energy_eV": 0.16}, "unpaired_electrons": {"0": 1, "-1": 0}}, "ground_state": {"method": "r²SCAN", "program": "our DFT code", "energy_above_hull_meV_per_atom": 6, "magnetic_order": "none"}, "notes_on_the_results": {"notes": ["Charges from +1 to −1 were calculated, in a supercell of 80 atoms whose images lie 10.0 Å apart. There, at one mean-value k-point, away from Γ, VASP relaxed twelve defect structures with PBEsol, and then, with r²SCAN, the best at each charge that the defect held. A relaxation stops, often at its first step in the second functional, once it is predicted to gain under 4 meV more in the first or 8 meV in the second, and that gain is counted. One that runs out of steps may have up to 50 meV left. The size correction (after Kumagai and Oba) uses a static permittivity of 24 to 26 by axis. Of three sites it is on the one that is lowest at a charge of −1, by 0.11 and 0.21 eV in PBEsol. Its other charges were started only there, and on another site its levels may differ. Of the eight sites that O has, only three were calculated.", "Aligned by the mean electrostatic potential, HSE06's valence-band top lies 0.46 eV below r²SCAN's, and its conduction-band bottom 0.25 eV above r²SCAN's, whose gap is 2.45 eV with the supercell's settings. These values leave out spin–orbit coupling, which hardly changes the ground state's gap. Unless it is said below, a deep level stays put while those edges move, so its depth changes by that edge's shift.", "The formation energies and levels are from single points in our DFT code with r²SCAN, at the same k-point, on the structures that VASP relaxed: the perfect cell's and the defect's at charges of +1 and −1, and also as the trapped hole distorts it. The elements' energies are our DFT code's too, as the chemical potentials are. The structures, the spins, the orbitals that decide which states count and the relaxation that follows a capture are VASP's. So are r²SCAN's own gap and band edges above, and the energy by which the perfect crystal traps a carrier, which therefore compares only roughly with the energies here.", "At the level (0/−1) the hole is localised on and around one N (one with 4 Hf neighbours). Its energy is taken from the orbital that it empties, in the distorted cell with that orbital filled, since r²SCAN would spread it out, and moves with the valence-band top from r²SCAN to HSE06. In our tests holes that spread this far over their neighbours came out 0.2 to 0.3 eV too deep in a cell of the usual size. It isn't known whether the defect can turn positive, since no starting structure put a second hole into the first one's distortion.", "At a charge of −1, it has 4 Hf at 2.06 to 2.24 Å, where O had 4 Hf at 2.10 to 2.33 Å. At a charge of 0 the defect has the localised hole. 26% of its orbital is on one N, with 15% on another N nearby. The first N's 4 bonds to Hf, of 2.13 to 2.19 Å, lengthen by between 0.01 and 0.08 Å.", "These energies put the crystal 3 meV per atom above its competing phases of other formulas, which is within the functional's error, so it is taken as level with them, which narrows the chemical potentials' range or fixes them.", "The following capture's numbers are only for information, and aren't settled, since the carrier is loosely trapped, and in GaN such a one's emission came out 0.8 eV too low. At a charge of 0 the defect can capture an electron from the conduction-band bottom, which frees 2.76 eV. The atoms then move, by 1.5 amu^½ Å in mass-weighted distance, and give 0.45 eV to phonons, so the emission peaks at 2.31 eV. Of that relaxation, 0.19 eV is the correction for the cell's size, mostly for the ions' polarisation beyond it. The motion and its forces are only those within the cell. By the forces that set off that motion, the phonons' mean energy is 56 meV, and so the Huang–Rhys factor is 7.9. That makes the band 0.37 eV wide at half its height in the cold, and 0.42 eV at 300 K. The two states' parabolas cross 3.0 eV up, which is the classical barrier to capture without light. Any error in HSE06's gap passes into these energies.", "By this method a hole also traps itself in the perfect crystal, by perhaps 0.25 eV, so no more than the rest of its depth binds it to the defect.", "With the Fermi level at the valence-band top, the formation energy is 3.03 eV at a charge of +1. By these runs that charge is never stable, and in a larger cell the defect may not keep it.", "N₂ and O₂ are taken as no richer than at 1000 K and 1 bar, and all else is at 0 K. With the Fermi level less than 1.35 eV below the conduction-band bottom its energy is below zero, so it would form until it had pushed the Fermi level back.", "Only the nearest neighbours are listed, so longer bonds may be left out. HSE06 often makes so wide a gap too narrow, by a few tenths of an eV or, in the widest, by over 2 eV, so levels may lie further from one edge or both than is given, and one just inside the true gap may be missed. The edges' error also passes into the formation energies of charged states, and of those with a shallow or localised carrier.", "The remaining notes are on the crystal's structure and ground state.", "The crystal lies 6 meV per atom above another structure of this formula, one from the Materials Project in space group P1 too but with its atoms arranged differently."]}, "run_times": {"this_property": ["Our DFT code, r²SCAN single point (40 atoms, 3×3×3 k-mesh): 17 s on 16 vCPUs (AMD EPYC).", "Our DFT code, HSE06 single point with band energies (40 atoms, 3×3×3 k-mesh, bands at 3 k-points): 11 min on 32 vCPUs (Intel Xeon).", "Our DFT code, r²SCAN single point with band energies (40 atoms, 48 k-points, bands at 4 k-points): 1.7 min on 16 vCPUs (Intel Xeon).", "Our DFT code, r²SCAN DFPT Γ-point phonons, permittivity and Born charges with their ground state (40 atoms, 3×3×3 k-mesh, further k-points of its own for the field's response): 9.5 min on 16 vCPUs (AMD EPYC).", "pydefect, finite-size charge corrections, 18 runs: 1 to 6 s each on 4 vCPUs, summing to 51 s.", "Our DFT code, r²SCAN single point, 4 runs (80 atoms, 1 k-point): from 32 s (charged cell) to 1.8 min on 4 vCPUs (Intel Xeon), summing to 3.7 min.", "Our DFT code, r²SCAN single point with band energies (40 atoms, 48 k-points, bands at 12 k-points): 3.6 min on 4 vCPUs (Intel Xeon).", "Its runs, timed or not, include those on the perfect crystal, and any on an element, but not those behind its hull of competing phases."]}}